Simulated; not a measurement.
{"material": "amorphous TiZrO₄ on Si", "family": "amorphous insulators on silicon, germanium and other cubic channels", "design": {"channel": "Si", "host": "Ti", "guest": "Zr", "share": 0.5, "nitrogen": 0}, "what": "one periodic stack of amorphous TiZrO₄ and Si(001), with two interfaces", "formula": "Ti19Zr19O92Si88", "method": "A stack is periodic, with two abrupt interfaces on Si(001), and has no native oxide, interlayer, hydrogen or fixed charge. The insulator has just enough extra anions to take the electrons of the faces' cut bonds. The insulator was melted and quenched between the faces by the learned potential PET-MAD, with every mass set to 25 u, under restraints that keep the channel whole, its back bonds free of anions, the anions apart and the film unpolarised. Then r²SCAN relaxed it for up to about eight steps at one k-point, with the channel's inner planes held, and lined up the two sides by the potentials at their atoms. The insulator's edges are medians over 6 cells of the glass alone, which PET-MAD quenched and r²SCAN relaxed. They are from PBE0 with 1/ε∞ of exact exchange, in one snapshot of PET-MAD's zero-point and 300 K vibrations. The channel's edges are HSE06's at r²SCAN's lattice, with the valence edge raised as spin–orbit coupling raises r²SCAN's. The code is our DFT code, but for the channel's lattice and spin–orbit shift and the glass's ε∞, which are VASP's.", "check_against_measurements": {"summary": "This method failed its check, against internal photoemission from one group on 12 channels and photoemission from seven groups on silicon. Between channels, a change in the insulator's conduction edge over the channel's valence edge was 0.68 eV off (root mean square), where 0.5 was allowed and predicting no change gives 0.70. A change of insulator was 0.69 eV off for electrons, against 0.64, and 0.87 for holes, against 0.92. Without silica, both were about twice as far off as predicting no change. Against internal photoemission, the conduction edges of insulators other than silica lay 0.5 eV too low on silicon, on average, and 0.5 eV too high on germanium. Barriers for holes were 0.7 eV too high on average, and Al₂O₃'s and HfO₂'s on silicon 0.9 to 2.3 eV too high. Nine of the alloy channels weren't compared, SiGe among them. The channel's gap, which the barrier for electrons subtracts, is unchecked, as are the density, the permittivity and the bonds.", "properties": {}}, "caveats": ["The potential feels no long-range field, and it sets where the ions near the interface end up, and so the interface's dipole. Melting eight pairs again in r²SCAN moved their mean barriers by up to 0.7 eV, and the standard errors leave that out.", "A stack has a gap if r²SCAN gives it over 0.3 eV at its one k-point. The others are averaged in, and the mean is unsound if they are the majority.", "By our own rule, a cell is partly crystallised if its cations' strongest Bragg peak is over half a perfect crystal's. Glassy ones have 0.15 to 0.4 of it, and some lie between.", "The hybrid's gaps of these glasses can miss those of real films by about 2 eV either way. Silica's is 9.9 eV against a measured 8.9 (Afanas'ev and Stesmans, 2000)."], "against_photoemission": "This very pair wasn't compared. In the check's TiO₂ on Si, the barrier for holes is 1.13 eV above one group's measured value. In the check's ZrO₂ on Si, the insulator's conduction edge over the channel's valence edge is 0.57 eV below the median of 3 series of measurements (whose values span 1.0 eV), and the barrier for holes is 0.30 eV above the median of 3 series of measurements (whose values span 0.6 eV). This design may miss by another amount.", "this_stack": {"electron_barrier_ev": 0.219, "hole_barrier_ev": 3.699, "r2scan_gap_at_one_k_point_ev": 0.093}, "mean_of_all_stacks": {"electron_barrier_ev": 0.353, "hole_barrier_ev": 3.566, "percent_with_a_gap": 70.0}, "partly_crystallised": false, "strongest_bragg_peak_of_the_cations": 0.252, "mean_atom_of_the_channel_faces": {"bonds_to_insulator_anions": 2.0, "bonds_to_insulator_cations": 0.0, "bonds_along_the_face": 0.0, "share_with_under_four_bonds": 0.0}, "largest_force_left_ev_angstrom": 0.067, "quench_ps": 14.1, "structure_from_learned_potential": {"lattice_angstrom": [[10.88, 0.0, 0.0], [0.0, 10.88, 0.0], [0.0, 0.0, 31.156]], "sites_fractional": [["Si", 0.9798, 0.9773, 0.4366], ["Si", 0.2723, 0.2669, 0.4371], ["Si", 0.985, 0.48, 0.437], ["Si", 0.269, 0.7751, 0.4456], ["Si", 0.4874, 0.9763, 0.4381], ["Si", 0.7812, 0.2645, 0.4422], ["Si", 0.4761, 0.4721, 0.4351], ["Si", 0.773, 0.7757, 0.4343], ["Si", 0.1282, 0.3735, 0.3937], ["Si", 0.3792, 0.1222, 0.3949], ["Si", 0.1277, 0.8712, 0.396], ["Si", 0.3686, 0.6258, 0.3971], ["Si", 0.6286, 0.3658, 0.3963], ["Si", 0.8767, 0.1236, 0.394], ["Si", 0.6265, 0.876, 0.3916], ["Si", 0.8791, 0.6257, 0.3941], ["Si", 0.0014, 0.249, 0.3499], ["Si", 0.2496, 0.9998, 0.351], ["Si", 0.0035, 0.7496, 0.3501], ["Si", 0.249, 0.5026, 0.3502], ["Si", 0.5022, 0.2475, 0.3504], ["Si", 0.7501, 0.0032, 0.3491], ["Si", 0.4977, 0.7467, 0.3506], ["Si", 0.7486, 0.4991, 0.3513], ["Si", 0.125, 0.125, 0.3055], ["Si", 0.375, 0.375, 0.3055], ["Si", 0.125, 0.625, 0.3055], ["Si", 0.375, 0.875, 0.3055], ["Si", 0.625, 0.125, 0.3055], ["Si", 0.875, 0.375, 0.3055], ["Si", 0.625, 0.625, 0.3055], ["Si", 0.875, 0.875, 0.3055], ["Si", 0.0, 0.0, 0.2619], ["Si", 0.25, 0.25, 0.2619], ["Si", 0.0, 0.5, 0.2619], ["Si", 0.25, 0.75, 0.2619], ["Si", 0.5, 0.0, 0.2619], ["Si", 0.75, 0.25, 0.2619], ["Si", 0.5, 0.5, 0.2619], ["Si", 0.75, 0.75, 0.2619], ["Si", 0.125, 0.375, 0.2182], ["Si", 0.375, 0.125, 0.2182], ["Si", 0.125, 0.875, 0.2182], ["Si", 0.375, 0.625, 0.2182], ["Si", 0.625, 0.375, 0.2182], ["Si", 0.875, 0.125, 0.2182], ["Si", 0.625, 0.875, 0.2182], ["Si", 0.875, 0.625, 0.2182], ["Si", 0.0, 0.25, 0.1746], ["Si", 0.25, 0.0, 0.1746], ["Si", 0.0, 0.75, 0.1746], ["Si", 0.25, 0.5, 0.1746], ["Si", 0.5, 0.25, 0.1746], ["Si", 0.75, 0.0, 0.1746], ["Si", 0.5, 0.75, 0.1746], ["Si", 0.75, 0.5, 0.1746], ["Si", 0.125, 0.125, 0.1309], ["Si", 0.375, 0.375, 0.1309], ["Si", 0.125, 0.625, 0.1309], ["Si", 0.375, 0.875, 0.1309], ["Si", 0.625, 0.125, 0.1309], ["Si", 0.875, 0.375, 0.1309], ["Si", 0.625, 0.625, 0.1309], ["Si", 0.875, 0.875, 0.1309], ["Si", 0.9931, 0.0044, 0.0879], ["Si", 0.2497, 0.2518, 0.0893], ["Si", 0.9976, 0.5027, 0.085], ["Si", 0.2497, 0.7494, 0.0862], ["Si", 0.5004, 0.9974, 0.0859], ["Si", 0.7482, 0.2508, 0.0859], ["Si", 0.5003, 0.4993, 0.0871], ["Si", 0.7517, 0.7467, 0.0848], ["Si", 0.1253, 0.3714, 0.0449], ["Si", 0.3724, 0.1288, 0.0458], ["Si", 0.118, 0.8779, 0.0462], ["Si", 0.3761, 0.6222, 0.0425], ["Si", 0.6235, 0.3751, 0.0419], ["Si", 0.8669, 0.1237, 0.0412], ["Si", 0.6202, 0.8675, 0.0408], ["Si", 0.875, 0.6218, 0.0366], ["Si", 0.0197, 0.2289, 0.0013], ["Si", 0.2242, 0.0241, 0.0059], ["Si", 0.9784, 0.7846, 0.9977], ["Si", 0.2682, 0.4758, 0.0016], ["Si", 0.4781, 0.2655, 0.0001], ["Si", 0.7558, 0.9794, 0.9965], ["Si", 0.5201, 0.7171, 0.9959], ["Si", 0.7282, 0.5072, 0.9929], ["Ti", 0.7369, 0.8359, 0.8388], ["O", 0.4785, 0.7307, 0.5401], ["Zr", 0.5346, 0.558, 0.8386], ["O", 0.4573, 0.7622, 0.9517], ["Ti", 0.9751, 0.0872, 0.7695], ["O", 0.1178, 0.1195, 0.9885], ["O", 0.6036, 0.7898, 0.6906], ["O", 0.5413, 0.5716, 0.6429], ["O", 0.3177, 0.1745, 0.7311], ["O", 0.9288, 0.612, 0.5642], ["O", 0.3616, 0.632, 0.7146], ["Zr", 0.8029, 0.6028, 0.7657], ["O", 0.9459, 0.0685, 0.566], ["Ti", 0.5954, 0.1049, 0.6675], ["O", 0.2124, 0.9192, 0.6266], ["O", 0.031, 0.5163, 0.4853], ["O", 0.82, 0.7129, 0.7125], ["O", 0.6046, 0.7441, 0.857], ["Zr", 0.6006, 0.9802, 0.5445], ["O", 0.8669, 0.8813, 0.9866], ["O", 0.042, 0.7694, 0.9506], ["Zr", 0.3283, 0.0661, 0.6069], ["O", 0.2501, 0.222, 0.5737], ["O", 0.0275, 0.0391, 0.8212], ["Zr", 0.1599, 0.1466, 0.8701], ["O", 0.9271, 0.4436, 0.8755], ["Ti", 0.8581, 0.0914, 0.8554], ["O", 0.3744, 0.3711, 0.9849], ["O", 0.068, 0.6942, 0.8627], ["O", 0.2203, 0.9327, 0.7138], ["O", 0.6637, 0.044, 0.7233], ["O", 0.2222, 0.5109, 0.9536], ["O", 0.4923, 0.2276, 0.8637], ["O", 0.9892, 0.2636, 0.7799], ["O", 0.6838, 0.0199, 0.8498], ["O", 0.6528, 0.8784, 0.7884], ["O", 0.6412, 0.579, 0.5622], ["O", 0.2177, 0.2123, 0.481], ["O", 0.0069, 0.2854, 0.533], ["Ti", 0.5958, 0.6492, 0.5112], ["O", 0.075, 0.1183, 0.7193], ["O", 0.6654, 0.134, 0.5638], ["O", 0.7706, 0.7252, 0.6265], ["O", 0.1761, 0.9617, 0.8905], ["Zr", 0.3548, 0.8725, 0.9153], ["O", 0.9512, 0.9266, 0.6551], ["O", 0.4199, 0.8578, 0.7547], ["O", 0.9793, 0.1876, 0.8826], ["O", 0.7697, 0.4377, 0.949], ["Zr", 0.3058, 0.3935, 0.9116], ["O", 0.2695, 0.1911, 0.821], ["O", 0.8973, 0.9584, 0.7415], ["Ti", 0.3632, 0.0038, 0.7283], ["O", 0.7679, 0.2169, 0.4906], ["O", 0.8289, 0.4125, 0.5598], ["O", 0.4534, 0.3999, 0.7145], ["O", 0.4736, 0.9748, 0.8852], ["Zr", 0.899, 0.9008, 0.5882], ["O", 0.8749, 0.8761, 0.4503], ["O", 0.1686, 0.3881, 0.7341], ["O", 0.8036, 0.4151, 0.7343], ["O", 0.1786, 0.4048, 0.8676], ["Zr", 0.6127, 0.388, 0.7495], ["Ti", 0.4588, 0.6182, 0.5903], ["Ti", 0.1184, 0.9825, 0.6699], ["Ti", 0.6896, 0.652, 0.6702], ["O", 0.3419, 0.7853, 0.8576], ["O", 0.2136, 0.5637, 0.8], ["O", 0.4462, 0.4098, 0.7967], ["Ti", 0.871, 0.337, 0.913], ["O", 0.7062, 0.0057, 0.645], ["O", 0.1925, 0.1328, 0.6523], ["Zr", 0.4761, 0.3785, 0.6521], ["O", 0.1275, 0.4655, 0.576], ["O", 0.2265, 0.7543, 0.4952], ["O", 0.0356, 0.0326, 0.4804], ["O", 0.4786, 0.2005, 0.6316], ["O", 0.9717, 0.5276, 0.779], ["O", 0.2953, 0.9581, 0.9675], ["O", 0.5962, 0.2261, 0.7791], ["O", 0.3826, 0.8728, 0.4487], ["Zr", 0.466, 0.8568, 0.8209], ["Ti", 0.652, 0.0611, 0.7832], ["O", 0.8752, 0.3811, 0.4449], ["O", 0.6258, 0.6153, 0.983], ["Zr", 0.0357, 0.8426, 0.8924], ["Ti", 0.9941, 0.4612, 0.5394], ["Zr", 0.7891, 0.9017, 0.6957], ["O", 0.9794, 0.3296, 0.6869], ["O", 0.8154, 0.1192, 0.7971], ["Ti", 0.2528, 0.3759, 0.595], ["O", 0.2382, 0.9987, 0.5492], ["O", 0.6453, 0.2855, 0.6849], ["Ti", 0.19, 0.2367, 0.7017], ["O", 0.6801, 0.4947, 0.8052], ["O", 0.0462, 0.8204, 0.5658], ["O", 0.9721, 0.2978, 0.9588], ["O", 0.4472, 0.0145, 0.6786], ["O", 0.3746, 0.3706, 0.4506], ["O", 0.5478, 0.0121, 0.4837], ["O", 0.2619, 0.2156, 0.9151], ["Zr", 0.2214, 0.8138, 0.5573], ["O", 0.4629, 0.9638, 0.5857], ["O", 0.7817, 0.496, 0.6464], ["O", 0.4082, 0.45, 0.5886], ["Zr", 0.5972, 0.1148, 0.9057], ["Ti", 0.4913, 0.7133, 0.7316], ["Zr", 0.0683, 0.5272, 0.8394], ["Ti", 0.4312, 0.2214, 0.8126], ["Zr", 0.825, 0.2187, 0.5545], ["O", 0.7582, 0.2114, 0.8898], ["Zr", 0.3114, 0.4951, 0.756], ["O", 0.4505, 0.486, 0.8871], ["O", 0.7486, 0.8778, 0.5542], ["O", 0.6952, 0.0208, 0.9515], ["Zr", 0.116, 0.132, 0.5253], ["O", 0.4711, 0.6663, 0.7914], ["O", 0.8238, 0.2468, 0.6226], ["Ti", 0.9846, 0.3838, 0.7439], ["O", 0.5261, 0.2102, 0.9552], ["O", 0.8722, 0.9166, 0.8736], ["O", 0.4674, 0.0462, 0.7945], ["O", 0.706, 0.7265, 0.4777], ["Ti", 0.7939, 0.5641, 0.589], ["O", 0.2826, 0.3561, 0.6532], ["O", 0.8297, 0.7203, 0.8143], ["O", 0.5288, 0.5302, 0.4797], ["Ti", 0.8178, 0.3399, 0.6672], ["O", 0.6262, 0.5829, 0.7293], ["O", 0.3157, 0.6889, 0.5974]]}, "structure_after_r2scan": {"lattice_angstrom": [[10.88, 0.0, 0.0], [0.0, 10.88, 0.0], [0.0, 0.0, 31.156]], "sites_fractional": [["Si", 0.9804, 0.9798, 0.4359], ["Si", 0.2735, 0.2685, 0.4356], ["Si", 0.9847, 0.4816, 0.4354], ["Si", 0.2703, 0.7787, 0.4451], ["Si", 0.4888, 0.9778, 0.4368], ["Si", 0.7811, 0.2676, 0.4409], ["Si", 0.4767, 0.4726, 0.4342], ["Si", 0.7744, 0.7779, 0.433], ["Si", 0.1282, 0.3742, 0.3933], ["Si", 0.38, 0.1231, 0.3944], ["Si", 0.129, 0.8736, 0.3961], ["Si", 0.3691, 0.6277, 0.3975], ["Si", 0.6286, 0.3672, 0.3958], ["Si", 0.8766, 0.1258, 0.3939], ["Si", 0.6267, 0.8767, 0.391], ["Si", 0.8795, 0.6276, 0.3934], ["Si", 0.0015, 0.2497, 0.3496], ["Si", 0.2505, 0.0005, 0.3506], ["Si", 0.0048, 0.7515, 0.3498], ["Si", 0.2499, 0.5035, 0.3501], ["Si", 0.5027, 0.2483, 0.3498], ["Si", 0.751, 0.004, 0.3488], ["Si", 0.4977, 0.7471, 0.3504], ["Si", 0.7493, 0.4995, 0.3509], ["Si", 0.125, 0.125, 0.3055], ["Si", 0.375, 0.375, 0.3055], ["Si", 0.125, 0.625, 0.3055], ["Si", 0.375, 0.875, 0.3055], ["Si", 0.625, 0.125, 0.3055], ["Si", 0.875, 0.375, 0.3055], ["Si", 0.625, 0.625, 0.3055], ["Si", 0.875, 0.875, 0.3055], ["Si", 0.0, 0.0, 0.2619], ["Si", 0.25, 0.25, 0.2619], ["Si", 0.0, 0.5, 0.2619], ["Si", 0.25, 0.75, 0.2619], ["Si", 0.5, 0.0, 0.2619], ["Si", 0.75, 0.25, 0.2619], ["Si", 0.5, 0.5, 0.2619], ["Si", 0.75, 0.75, 0.2619], ["Si", 0.125, 0.375, 0.2182], ["Si", 0.375, 0.125, 0.2182], ["Si", 0.125, 0.875, 0.2182], ["Si", 0.375, 0.625, 0.2182], ["Si", 0.625, 0.375, 0.2182], ["Si", 0.875, 0.125, 0.2182], ["Si", 0.625, 0.875, 0.2182], ["Si", 0.875, 0.625, 0.2182], ["Si", 0.0, 0.25, 0.1746], ["Si", 0.25, 0.0, 0.1746], ["Si", 0.0, 0.75, 0.1746], ["Si", 0.25, 0.5, 0.1746], ["Si", 0.5, 0.25, 0.1746], ["Si", 0.75, 0.0, 0.1746], ["Si", 0.5, 0.75, 0.1746], ["Si", 0.75, 0.5, 0.1746], ["Si", 0.125, 0.125, 0.1309], ["Si", 0.375, 0.375, 0.1309], ["Si", 0.125, 0.625, 0.1309], ["Si", 0.375, 0.875, 0.1309], ["Si", 0.625, 0.125, 0.1309], ["Si", 0.875, 0.375, 0.1309], ["Si", 0.625, 0.625, 0.1309], ["Si", 0.875, 0.875, 0.1309], ["Si", 0.9937, 0.004, 0.0877], ["Si", 0.2503, 0.2519, 0.0893], ["Si", 0.9976, 0.5032, 0.0851], ["Si", 0.2493, 0.7503, 0.0863], ["Si", 0.5005, 0.9976, 0.0859], ["Si", 0.7484, 0.2509, 0.0861], ["Si", 0.4997, 0.4999, 0.0872], ["Si", 0.7517, 0.7472, 0.0847], ["Si", 0.1252, 0.3722, 0.0449], ["Si", 0.3733, 0.1293, 0.0454], ["Si", 0.1197, 0.8791, 0.0454], ["Si", 0.3759, 0.6241, 0.0423], ["Si", 0.6241, 0.3763, 0.0421], ["Si", 0.8671, 0.1244, 0.0409], ["Si", 0.6203, 0.8683, 0.0405], ["Si", 0.8762, 0.6236, 0.0362], ["Si", 0.0204, 0.2296, 0.0019], ["Si", 0.2239, 0.0276, 0.0056], ["Si", 0.9792, 0.7873, 0.9978], ["Si", 0.2683, 0.4769, 0.0022], ["Si", 0.4788, 0.2678, 0.0007], ["Si", 0.7575, 0.9792, 0.997], ["Si", 0.5208, 0.7179, 0.9962], ["Si", 0.7273, 0.51, 0.994], ["Ti", 0.7388, 0.8407, 0.8384], ["O", 0.4791, 0.7275, 0.539], ["Zr", 0.537, 0.5622, 0.8388], ["O", 0.4573, 0.7648, 0.9518], ["Ti", 0.9801, 0.0961, 0.77], ["O", 0.117, 0.121, 0.9871], ["O", 0.6042, 0.795, 0.6902], ["O", 0.5439, 0.5806, 0.6419], ["O", 0.325, 0.1814, 0.7309], ["O", 0.9344, 0.6176, 0.5627], ["O", 0.3626, 0.6384, 0.7146], ["Zr", 0.8057, 0.6081, 0.7658], ["O", 0.9449, 0.077, 0.566], ["Ti", 0.603, 0.1084, 0.6675], ["O", 0.2181, 0.926, 0.6276], ["O", 0.0326, 0.52, 0.4838], ["O", 0.8218, 0.7199, 0.7128], ["O", 0.6058, 0.7482, 0.8561], ["Zr", 0.6028, 0.9892, 0.5429], ["O", 0.868, 0.8824, 0.9843], ["O", 0.0463, 0.7733, 0.9505], ["Zr", 0.3311, 0.0713, 0.6065], ["O", 0.2552, 0.2272, 0.5733], ["O", 0.0328, 0.0473, 0.8207], ["Zr", 0.1633, 0.1527, 0.8714], ["O", 0.9228, 0.443, 0.875], ["Ti", 0.86, 0.0971, 0.8559], ["O", 0.375, 0.3731, 0.9847], ["O", 0.0696, 0.6904, 0.8639], ["O", 0.2261, 0.9401, 0.7143], ["O", 0.6709, 0.0499, 0.723], ["O", 0.2227, 0.5117, 0.9537], ["O", 0.4988, 0.2299, 0.8626], ["O", 0.9936, 0.2737, 0.7802], ["O", 0.6855, 0.0246, 0.8483], ["O", 0.6574, 0.8831, 0.7876], ["O", 0.6483, 0.5832, 0.5616], ["O", 0.2197, 0.2126, 0.4798], ["O", 0.0088, 0.2904, 0.5315], ["Ti", 0.5998, 0.6476, 0.5099], ["O", 0.0822, 0.1258, 0.7202], ["O", 0.6666, 0.1422, 0.5636], ["O", 0.776, 0.7319, 0.6264], ["O", 0.1755, 0.9643, 0.8897], ["Zr", 0.3555, 0.8754, 0.916], ["O", 0.956, 0.9351, 0.6564], ["O", 0.4236, 0.8623, 0.755], ["O", 0.9807, 0.1893, 0.8831], ["O", 0.769, 0.4389, 0.9498], ["Zr", 0.308, 0.3939, 0.9132], ["O", 0.2738, 0.1925, 0.8216], ["O", 0.9022, 0.9669, 0.7425], ["Ti", 0.3701, 0.0098, 0.7287], ["O", 0.7688, 0.2198, 0.4898], ["O", 0.8343, 0.4191, 0.5592], ["O", 0.4572, 0.4069, 0.7136], ["O", 0.4769, 0.9762, 0.8852], ["Zr", 0.8947, 0.9131, 0.5896], ["O", 0.8754, 0.8784, 0.4494], ["O", 0.1731, 0.3954, 0.7324], ["O", 0.8073, 0.4236, 0.7342], ["O", 0.1742, 0.395, 0.8698], ["Zr", 0.616, 0.3929, 0.749], ["Ti", 0.4577, 0.6271, 0.5894], ["Ti", 0.1234, 0.989, 0.6705], ["Ti", 0.6897, 0.6599, 0.6692], ["O", 0.3413, 0.7923, 0.8567], ["O", 0.2165, 0.5545, 0.8023], ["O", 0.451, 0.4127, 0.7959], ["Ti", 0.8695, 0.3392, 0.9148], ["O", 0.7146, 0.0081, 0.6447], ["O", 0.1941, 0.1394, 0.6521], ["Zr", 0.4789, 0.3834, 0.6513], ["O", 0.1327, 0.4712, 0.5744], ["O", 0.2246, 0.7605, 0.4952], ["O", 0.0345, 0.035, 0.4803], ["O", 0.4824, 0.2053, 0.6319], ["O", 0.9749, 0.5342, 0.7795], ["O", 0.2971, 0.9657, 0.9663], ["O", 0.5993, 0.2305, 0.7781], ["O", 0.385, 0.875, 0.4496], ["Zr", 0.467, 0.8624, 0.8216], ["Ti", 0.6567, 0.0674, 0.7841], ["O", 0.8733, 0.3858, 0.4451], ["O", 0.6253, 0.6164, 0.9814], ["Zr", 0.0378, 0.8427, 0.8924], ["Ti", 0.9978, 0.466, 0.5378], ["Zr", 0.7964, 0.9074, 0.6968], ["O", 0.98, 0.3346, 0.6872], ["O", 0.82, 0.1287, 0.7977], ["Ti", 0.2571, 0.3816, 0.5937], ["O", 0.2365, 0.0034, 0.5498], ["O", 0.6494, 0.2919, 0.6852], ["Ti", 0.1963, 0.2421, 0.7017], ["O", 0.6818, 0.5015, 0.8042], ["O", 0.0424, 0.8295, 0.5684], ["O", 0.9741, 0.3003, 0.9589], ["O", 0.4533, 0.0192, 0.679], ["O", 0.374, 0.373, 0.45], ["O", 0.5518, 0.0169, 0.482], ["O", 0.2716, 0.2136, 0.9155], ["Zr", 0.216, 0.8192, 0.5569], ["O", 0.4647, 0.9708, 0.5841], ["O", 0.785, 0.5025, 0.6457], ["O", 0.4118, 0.4564, 0.5877], ["Zr", 0.5977, 0.1162, 0.9073], ["Ti", 0.4933, 0.7179, 0.7318], ["Zr", 0.0683, 0.5228, 0.8414], ["Ti", 0.4345, 0.2256, 0.8123], ["Zr", 0.8264, 0.2263, 0.553], ["O", 0.7598, 0.2124, 0.8908], ["Zr", 0.3161, 0.5004, 0.7565], ["O", 0.4459, 0.4892, 0.8853], ["O", 0.7471, 0.8839, 0.5547], ["O", 0.695, 0.0216, 0.9517], ["Zr", 0.1168, 0.1362, 0.5239], ["O", 0.4706, 0.667, 0.7911], ["O", 0.8243, 0.2561, 0.6218], ["Ti", 0.989, 0.3922, 0.7437], ["O", 0.5274, 0.2159, 0.9549], ["O", 0.8756, 0.9216, 0.8727], ["O", 0.4712, 0.051, 0.7939], ["O", 0.7078, 0.7283, 0.477], ["Ti", 0.8003, 0.571, 0.5882], ["O", 0.2864, 0.3626, 0.6521], ["O", 0.8331, 0.726, 0.8143], ["O", 0.5343, 0.5266, 0.4791], ["Ti", 0.8195, 0.3465, 0.6669], ["O", 0.6287, 0.5885, 0.7286], ["O", 0.314, 0.6954, 0.5968]]}, "definitions": "The barrier for holes is the channel's valence edge less the insulator's, and that for electrons is the insulator's conduction edge less the channel's. By our own rule, the glass's valence edge passes over one filled level for every 20 anions, which in oxides usually puts it 0.2 to 0.7 eV under the highest, and with nitrogen can put it further. Its conduction edge passes over up to as many empty levels that are spread over fewer than ten atoms.", "run_times": ["r²SCAN and HSE06 on the channel's crystal in our DFT code (8 atoms): 26 s on 16 vCPUs (Intel Xeon).", "melt, quench and vibrations of the glass with PET-MAD, 6 runs (102 atoms): 2,194 to 2,391 s each on 4 vCPUs (AMD EPYC).", "r²SCAN relaxation of the glass in our DFT code, 6 runs (102 atoms): 197 to 499 s each on 16 vCPUs (AMD EPYC, Intel Xeon).", "levels of the glass in our DFT code, once with HSE06 and twice with dielectric-dependent PBE0, 6 runs (102 atoms): 235 to 351 s each on 16 vCPUs (AMD EPYC, Intel Xeon).", "melt and quench of the insulator on the channel with PET-MAD, 10 runs (218 atoms): 536 to 1,252 s each on 16 vCPUs (AMD EPYC, Intel Xeon).", "r²SCAN relaxation of the stack in our DFT code, 10 runs (218 atoms): 169 to 551 s each on 16 vCPUs (AMD EPYC, Intel Xeon)."]}